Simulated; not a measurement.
{"material": "amorphous Ge₁₀As₅Se₄₅Te₄₀", "nominal_atomic_percent": {"As": 5.0, "Ge": 10.0, "Se": 45.0, "Te": 40.0}, "how_its_cells_were_made": "A learned potential (a NEP) cooled 6 melts of about 100 atoms (starting temperature 1200 K) at 0.7 K/ps, under 0.3 GPa, and another, PET-MAD, annealed them. VASP, in r²SCAN+rVV10 without spin, then relaxed each glass's atoms and volume at 0 K. The melts were cooled under a load, which was chosen to bring six trial glasses near their measured densities. So fast a quench leaves more disorder than a real glass has, and the composition may really crystallise or unmix.", "cell": "Number 1 of 6. One cell's values scatter about the glass's.", "atoms_in_the_cell": {"As": 4, "Ge": 10, "Se": 44, "Te": 39}, "structure": {"method": "A learned potential's quench, last relaxed in r²SCAN+rVV10 by our DFT code.", "cubic_cell_side_angstrom": 14.672, "positions_angstrom": {"As": [[11.99, 4.4, 7.03], [1.29, 6.98, 10.44], [8.4, 4.94, 0.7], [13.83, 14.55, 2.66]], "Ge": [[2.08, 6.6, 1.01], [5.97, 13.28, 0.41], [2.36, 4.61, 12.63], [11.25, 1.86, 0.98], [4.63, 3.07, 3.74], [6.33, 9.69, 10.05], [7.91, 12.09, 3.02], [9.39, 2.17, 12.66], [1.63, 1.31, 4.53], [3.61, 8.16, 12.74]], "Se": [[11.39, 10.53, 13.73], [9.06, 1.35, 0.17], [2.29, 6.03, 3.27], [12.8, 0.09, 0.5], [3.73, 8.24, 0.45], [2.96, 2.41, 11.97], [4.31, 11.58, 0.48], [11.72, 2.72, 12.42], [8.0, 4.1, 12.16], [2.9, 12.78, 11.65], [9.04, 12.52, 5.0], [5.67, 9.31, 12.31], [8.67, 9.72, 10.56], [4.01, 1.63, 2.0], [11.66, 7.94, 6.03], [0.09, 2.09, 2.88], [6.66, 10.05, 3.08], [11.73, 14.62, 3.88], [5.33, 0.5, 13.8], [6.05, 11.84, 9.16], [6.61, 14.02, 2.56], [11.58, 4.76, 9.33], [2.49, 4.38, 0.28], [0.48, 0.23, 6.32], [0.21, 5.32, 11.88], [9.41, 12.15, 1.19], [13.88, 7.5, 9.33], [5.89, 8.28, 8.17], [8.88, 0.47, 11.07], [6.7, 2.28, 4.78], [1.58, 8.98, 11.87], [2.92, 3.12, 5.39], [7.74, 11.85, 14.22], [9.78, 1.43, 7.22], [11.04, 2.15, 3.34], [7.68, 4.49, 2.91], [6.58, 4.16, 14.03], [4.1, 6.03, 11.83], [6.4, 0.35, 6.24], [8.4, 9.21, 6.53], [11.97, 3.83, 14.49], [5.96, 5.98, 9.08], [1.62, 13.97, 10.06], [12.08, 2.02, 7.35]], "Te": [[14.63, 4.59, 6.54], [13.22, 7.03, 4.29], [8.0, 7.56, 0.74], [1.38, 12.55, 5.6], [0.95, 3.07, 8.62], [2.95, 10.06, 4.13], [9.96, 6.8, 9.43], [11.73, 10.78, 8.9], [8.97, 5.39, 6.15], [12.81, 11.47, 4.86], [4.4, 0.35, 7.79], [2.1, 12.72, 1.2], [11.38, 5.72, 2.71], [10.72, 7.88, 1.05], [6.55, 4.43, 6.95], [10.28, 10.05, 4.82], [14.38, 7.28, 0.23], [5.02, 3.1, 9.72], [3.18, 4.75, 8.58], [5.26, 13.78, 11.65], [10.58, 6.98, 12.09], [0.1, 9.66, 8.2], [14.41, 0.67, 11.36], [5.3, 11.04, 5.17], [5.12, 5.5, 3.0], [8.41, 2.23, 9.2], [3.48, 14.38, 3.67], [0.14, 11.49, 14.39], [12.9, 12.7, 10.81], [7.91, 7.55, 4.69], [2.6, 7.77, 5.69], [10.71, 12.67, 12.38], [12.19, 12.88, 7.1], [3.55, 12.35, 7.48], [14.28, 9.59, 1.68], [12.44, 9.02, 11.95], [1.08, 1.44, 13.57], [2.8, 9.0, 8.22], [8.99, 11.64, 8.85]]}}, "density": {"method": "The volume that VASP's r²SCAN+rVV10 gave after the learned potential's quench.", "known_error": "It was about 4% under the measured density in 32 chalcogenide glasses and films.", "g_per_cm3": 4.98}, "thermal_conductivity": {"method": "Calculated by the harmonic theory of Allen and Feldman, in r²SCAN+rVV10 without spin, by our plane-wave PAW DFT code. That relaxed the cell's atoms again at its volume, to 0.003 eV/Å, and found its force constants by perturbation theory, at 300 eV and Γ. They were interpolated to 4×4×4 wavevectors. The long-ranged forces of the Born charges are left out in this cell, where the filled and empty levels at that k-point, which may be a defect's, lie within 0.5 eV, and the levels there are smeared by 0.05 eV. A mode's diffusivity sums its couplings to the others by the heat flux, and we gave that sum's delta function a Gaussian's standard deviation of 0.33 meV, which is four spacings of the lower half of the modes. The modes have Bose–Einstein statistics, and the structure is frozen at every temperature. Anharmonicity, the long free paths of sound waves, any electrons' heat and a film's interfaces are left out.", "known_error": "It usually reads low, and it failed its check on changes. For about 35 chalcogenide glasses and films at room temperature, it gave a median of about 0.75 of the measured value, and 0.6 to 1.15 for eight in ten. Most bulk selenides read about 0.7, as did Ge₂Sb₂Te₅, the best-measured film, while one laboratory's films and two Te-rich glasses mostly read high. It followed the changes among bulk Ge–Ga–Se glasses, but among like tellurides it did worse than assuming none. Other temperatures are unchecked, and many such glasses soften or crystallise below 600 K.", "at_300_k_w_per_m_k": 0.119, "along_x_y_and_z_at_300_k_w_per_m_k": [0.126, 0.111, 0.12], "by_temperature_w_per_m_k": {"100 K": 0.113, "150 K": 0.116, "200 K": 0.118, "250 K": 0.118, "300 K": 0.119, "400 K": 0.119, "500 K": 0.119, "600 K": 0.119}}, "run_times": ["r²SCAN+rVV10 relaxation, perturbation theory and Allen–Feldman sums in our DFT code (97 atoms): 992 s on 16 vCPUs (AMD EPYC)."]}